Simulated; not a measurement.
{"formula": "TiPd3", "space_group": "P6_3/mmc", "property": "relaxed structure and formation energy", "method": {"name": "r²SCAN", "program": "dft", "known_error": "On alloys and other crystals with few anions or none in our tests, it missed measured formation enthalpies by 0.05 eV per atom and volumes by 1.5% on average. Its competing phases and elements may have used any of our builds. Put on one zero, their energies agreed within 0.13 meV per atom in nine of ten, but about one magnetic run in fifty ended in another state."}, "notes": ["A learned potential took the relaxation's first steps, and DFT finished it. No distortion of lower symmetry was looked for, except any that an order of spins or orbitals brings, so the crystal may be unstable against one.", "The hull is built from a list of measured and predicted phases of these elements, in the same method. Most of those were relaxed by a learned potential and then loosely by DFT, which in a few left the potential's cell as it was.", "In our tests the cohesive energies of 22 transition metals missed by 0.4 eV per atom on average, and a compound carries its elements' errors in proportion.", "The states at the Fermi level are averaged over about 0.1 eV.", "A crystal with this formula and space group has been made, but this one began from another, predicted structure, and needn't have the same arrangement of atoms.", "The formation energy is relative to ω-Ti (lower in r²SCAN than its usual form) and fcc Pd (ferromagnetic in r²SCAN, unlike the real metal; the moments lower that metal by about 10 meV per Pd atom)."], "structure": {"cell": {"a": 5.52, "c": 4.477}, "sites": [["Ti", "2c", "1/3", "2/3", 0.25], ["Pd", "6h", 0.8326, 0.6652, 0.25]], "relaxed_in": "r²SCAN", "before_relaxation": {"source": "a calculated one from the Alexandria database", "space_group": "P6_3/mmc", "cell": {"a": 5.569, "c": 4.516}, "sites": [["Ti", "2c", "1/3", "2/3", 0.25], ["Pd", "6h", 0.8324, 0.6648, 0.25]]}}, "values": {"formation_energy_eV_per_atom": -0.644, "energy_above_hull_meV_per_atom": 14, "cohesive_energy_eV_per_atom": 4.89, "band_gap_eV": 0.0, "states_at_fermi_level_per_eV_per_atom": 0.46, "unenhanced_sommerfeld_coefficient_mJ_per_K2_per_mol_of_atoms": 1.09, "density_g_per_cm3": 10.32, "volume_Å3_per_atom": 14.76, "magnetic_order": "none", "dimensions_of_bonding": 3, "is_polar": false, "nearest_neighbours_Å": {"Ti–Pd": 2.74}, "neighbours": {"Ti": "12 Pd (6 at 2.74 and 6 at 2.76 Å) [anticuboctahedron]", "Pd": "4 Ti (2 at 2.74 and 2 at 2.76 Å) and 8 Pd (6 at 2.75 and 2 at 2.77 Å) [anticuboctahedron]"}, "shortest_distances_of_other_pairs_Å": {"Ti–Ti": 3.89}, "lowest_mixture_of_other_formulas": [{"formula": "Ti3Pd7", "space_group": "C2/m", "share_of_atoms": 0.625, "formation_energy_eV_per_atom": -0.626, "structure_is_from": "Alexandria"}, {"formula": "TiPd5", "space_group": "Cmmm", "share_of_atoms": 0.375, "formation_energy_eV_per_atom": -0.491, "structure_is_by_analogy": true}], "energy_above_that_mixture_meV_per_atom": -69}, "measured": ["Measured on TiPd3 (Pm-3m): volume 13.94 Å³/atom (diffraction)."], "notes_on_the_results": {"notes": ["The crystal lies 14 meV per atom above another structure of this formula, one from the Materials Project in space group P6_3/mmc too but with its atoms arranged differently. That structure has a formation energy of −0.658 eV per atom and 14.8 Å³ per atom, and is listed with 16 atoms in its primitive cell. On its own mesh of k-points, that structure's gap is zero in r²SCAN.", "The relaxed crystal is itself among the listed phases.", "No lower state came from starting with parallel or opposed spins."]}, "run_times": {"relaxation_and_ground_state": ["The learned potential PET-MAD, first guess at the structure, which DFT may not use (8 atoms): 15 s on 4 vCPUs (AMD EPYC).", "r²SCAN single point, 8 runs (8 atoms): from 5 s (392 k-points, light settings) to 13 s (392 k-points, spin-polarised, light settings) on 4 vCPUs (AMD EPYC), summing to 71 s.", "r²SCAN single point, 4 runs (16 atoms, spin-polarised, light settings): from 13 s (196 k-points) to 16 s (192 k-points) on 16 vCPUs (AMD EPYC), summing to 58 s.", "r²SCAN relaxation (8 atoms, 441 k-points, 4 steps): 10 s on 4 vCPUs (AMD EPYC).", "r²SCAN single point with band energies (8 atoms, 441 k-points, bands at 166 k-points): 15 s on 4 vCPUs (AMD EPYC).", "Together these used 23 vCPU-minutes."]}}